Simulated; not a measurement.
{"formula": "Bi3InTe4", "space_group": "I4/mmm", "property": "relaxed structure and formation energy", "method": {"name": "r²SCAN+rVV10", "program": "dft"}, "notes": ["A learned potential took the relaxation's first steps, and DFT finished it. No distortion of lower symmetry was looked for, except any that an order of spins or orbitals brings, so the crystal may be unstable against one.", "The values with spin–orbit coupling rest on a further run, with no atom moved. All the others leave it out.", "The hull is built from a list of measured and predicted phases of these elements, in the same method. Most of those were relaxed by a learned potential and then loosely by DFT, which in a few left the potential's cell as it was.", "Without spin–orbit coupling, which lowers free atoms of Tl, Pb, Bi and Po, the cohesive energy is too high.", "The states at the Fermi level are averaged over about 0.1 eV.", "A label such as Bi1 counts that element's sites, in the structure's order.", "The formation energy is relative to rhombohedral Bi, fcc In and trigonal Te."], "structure": {"cell": {"a": 6.448, "c": 12.633}, "sites": [["Bi", "2a", 0, 0, 0], ["Bi", "4d", 0, 0.5, 0.25], ["In", "2b", 0, 0, 0.5], ["Te", "4c", 0, 0.5, 0], ["Te", "4e", 0, 0, 0.2476]], "relaxed_in": "r²SCAN+rVV10", "before_relaxation": {"source": "a calculated one from the Alexandria database", "space_group": "Pmmn", "origin_choice": 2, "cell": {"a": 6.518, "b": 12.759, "c": 6.534}, "sites": [["Bi", "2a", 0.25, 0.25, 0.24], ["Bi", "4e", 0.25, 0.0001, 0.7457], ["In", "2b", 0.25, 0.75, 0.2582], ["Te", "2a", 0.25, 0.25, 0.7301], ["Te", "2b", 0.25, 0.75, 0.7575], ["Te", "4e", 0.25, 0.0051, 0.2396]]}}, "values": {"formation_energy_eV_per_atom": -0.174, "energy_above_hull_meV_per_atom": 108, "cohesive_energy_eV_per_atom": 2.71, "band_gap_eV": 0.0, "states_at_fermi_level_per_eV_per_atom": 0.49, "unenhanced_sommerfeld_coefficient_mJ_per_K2_per_mol_of_atoms": 1.16, "density_g_per_cm3": 7.92, "volume_Å3_per_atom": 32.83, "magnetic_order": "none", "formation_energy_with_spin_orbit_eV_per_atom": -0.174, "band_gap_with_spin_orbit_eV": 0.0, "states_at_fermi_level_with_spin_orbit_per_eV_per_atom": 0.44, "dimensions_of_bonding": 3, "is_polar": false, "nearest_neighbours_Å": {"Bi–Te": 3.13, "In–Te": 3.19}, "neighbours": {"Bi1": "6 Te (2 at 3.13 and 4 at 3.22 Å) [BiTe₆ octahedron]", "Bi2": "6 Te (2 at 3.16 and 4 at 3.22 Å) [BiTe₆ octahedron]", "In": "6 Te (2 at 3.19 and 4 at 3.22 Å) [InTe₆ octahedron]", "Te1": "4 Bi (2 at 3.16 and 2 at 3.22 Å) and 2 In at 3.22 Å", "Te2": "5 Bi (1 at 3.13 and 4 at 3.22 Å) and 1 In at 3.19 Å"}, "lowest_mixture_of_other_formulas": [{"formula": "Bi2Te3", "space_group": "R-3m", "share_of_atoms": 0.625, "formation_energy_eV_per_atom": -0.268, "structure_is_from": "the Materials Project"}, {"formula": "BiInTe", "space_group": "Pnma", "share_of_atoms": 0.375, "formation_energy_eV_per_atom": -0.305, "structure_is_from": "OQMD"}], "energy_above_that_mixture_meV_per_atom": 108}, "notes_on_the_results": {"notes": ["The crystal's relaxation began in space group Pmmn with 16 atoms in the primitive cell, and ended within 0.03 Å of the higher symmetry of space group I4/mmm.", "Through its 6 Te, Bi1 shares edges with 8 Bi and 4 In, and corners with 4 Bi (Bi–Te–Bi 180°) and 2 In. Through its 6 Te, Bi2 shares edges with 8 Bi and 4 In, and corners with 6 Bi (Bi–Te–Bi 179 to 180°). Through its 6 Te, In shares edges with 12 Bi, and corners with 2 Bi and 4 In (In–Te–In 180°).", "Another structure of this formula, one from the Materials Project in space group Pm, lies 79 meV per atom below the crystal. That structure has a formation energy of −0.253 eV per atom and 33.8 Å³ per atom, and is listed with 24 atoms in its primitive cell. On its own mesh of k-points, that structure's gap is zero in r²SCAN+rVV10.", "No moments survive from a start with parallel spins. The first, coarse run had moments, which died in the relaxation."], "on_the_method": {"known_error": "On compounds with a large volume per atom in our tests, it missed measured formation enthalpies by 0.06 eV per atom and volumes by 1.7% on average. Its competing phases and elements may have used any of our builds. Put on one zero, their energies agreed within 0.13 meV per atom in nine of ten, but about one magnetic run in fifty ended in another state."}}, "run_times": {"relaxation_and_ground_state": ["The learned potential PET-MAD, first guess at the structure, which DFT may not use (16 atoms): 16 s on 4 vCPUs (AMD EPYC).", "r²SCAN+rVV10 single point, 6 runs: from 10 s (8 atoms, 147 k-points, light settings) to 33 s (16 atoms, 64 k-points, light settings) on 4 vCPUs (Intel Xeon), summing to 1.9 min.", "r²SCAN+rVV10 single point, 7 runs (spin-polarised, light settings): from 9 s to 25 s (both of those: 16 atoms, 64 k-points) on 16 vCPUs, summing to 1.8 min.", "r²SCAN+rVV10 relaxation, 7 runs: from 7 s (8 atoms, 392 k-points, 4 steps) to 86 s (16 atoms, 64 k-points, spin-polarised, 6 steps) on 16 vCPUs, summing to 3.0 min.", "r²SCAN+rVV10 single point with band energies (8 atoms, 200 k-points, bands at 90 k-points): 8 s on 16 vCPUs (AMD EPYC).", "r²SCAN+rVV10 single point with density of states (8 atoms, 75 k-points, 600-point k-mesh for the density of states): 20 s on 4 vCPUs (Intel Xeon).", "r²SCAN+rVV10+SOC single point with density of states (8 atoms, 75 k-points, 600-point k-mesh for the density of states): 11 s on 16 vCPUs (AMD EPYC).", "Together these used 91 vCPU-minutes."]}}